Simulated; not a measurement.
{"formula": "Ga2Te2ICl", "space_group": "Cm", "property": "relaxed structure and formation energy", "method": {"name": "r²SCAN+rVV10", "program": "dft", "known_error": "On crystals of molecules or chains in our tests, it missed measured formation enthalpies by 0.07 eV per atom and volumes by 3% on average. Its competing phases and elements may have used any of our builds. Put on one zero, their energies agreed within 0.13 meV per atom in nine of ten, but about one magnetic run in fifty ended in another state."}, "notes": ["The values with spin–orbit coupling rest on a further run, with no atom moved. All the others leave it out.", "The hull is built from a list of measured and predicted phases of these elements, in the same method. Most of those were relaxed by a learned potential and then loosely by DFT, which in a few left the potential's cell as it was.", "A label such as Ga1 counts that element's sites, in the structure's order.", "Our list of phases has no other structure of this formula, so none was compared.", "With spin–orbit coupling a gap in r²SCAN+rVV10 is usually too narrow, so it needn't be nearer the real one than the gap without."], "caution": "Some of these results are doubtful; see the notes after them.", "values": {"formation_energy_eV_per_atom": -0.631, "energy_above_hull_meV_per_atom": 52, "cohesive_energy_eV_per_atom": 2.94, "band_gap_eV": 1.07, "gap_is_direct": false, "least_direct_gap_eV": 1.32, "density_g_per_cm3": 4.52, "volume_Å3_per_atom": 34.1, "magnetic_order": "none", "formation_energy_with_spin_orbit_eV_per_atom": -0.624, "band_gap_with_spin_orbit_eV": 0.84, "least_direct_gap_with_spin_orbit_eV": 1.24, "dimensions_of_bonding": 1, "is_polar": true, "nearest_neighbours_Å": {"Ga–Cl": 2.16, "Ga–I": 2.5, "Ga–Te": 2.65}, "neighbours": {"Ga1": "1 I at 2.50 Å and 3 Te (2 at 2.66 and 1 at 2.70 Å) [GaITe₃ tetrahedron, angles 100 to 118°]", "Ga2": "1 Cl at 2.16 Å and 3 Te (2 at 2.65 and 1 at 2.69 Å) [GaClTe₃ tetrahedron, angles 101 to 118°]", "Te1": "3 Ga (2 at 2.66 and 1 at 2.69 Å)", "Te2": "3 Ga (2 at 2.65 and 1 at 2.70 Å)", "I": "1 Ga at 2.50 Å", "Cl": "1 Ga at 2.16 Å"}, "shortest_distances_of_other_pairs_Å": {"Ga–Ga": 3.36}, "lowest_mixture_of_other_formulas": [{"formula": "GaTeCl", "space_group": "Pnnm", "share_of_atoms": 0.5, "formation_energy_eV_per_atom": -0.877, "structure_is_from": "the Materials Project"}, {"formula": "GaTeI", "space_group": "P2_1/c", "share_of_atoms": 0.5, "formation_energy_eV_per_atom": -0.49, "structure_is_by_analogy": true}], "energy_above_that_mixture_meV_per_atom": 52}, "structure": {"cell": {"a": 15.643, "b": 4.085, "c": 6.411, "beta": 92.84}, "sites": [["Ga", "2a", 0, 0, 0], ["Ga", "2a", 0.3338, 0, 0.0756], ["Te", "2a", 0.4912, 0, 0.2632], ["Te", "2a", 0.8415, 0, 0.8139], ["I", "2a", 0.1162, 0, 0.7454], ["Cl", "2a", 0.234, 0, 0.2972]], "relaxed_in": "r²SCAN+rVV10", "before_relaxation": {"source": "a calculated one from the Open Quantum Materials Database", "space_group": "Cm", "cell": {"a": 15.911, "b": 4.158, "c": 7.455, "beta": 97.74}, "sites": [["Ga", "2a", 0, 0, 0], ["Ga", "2a", 0.3475, 0, 0.1275], ["Te", "2a", 0.5171, 0, 0.2321], ["Te", "2a", 0.8298, 0, 0.8971], ["I", "2a", 0.0931, 0, 0.7499], ["Cl", "2a", 0.2677, 0, 0.3429]]}}, "notes_on_the_results": {"notes": ["DFT reaches this structure both by itself and after a learned potential has taken the relaxation's first steps. No distortion of lower symmetry was looked for, except any that an order of spins or orbitals brings, so the crystal may be unstable against one.", "The crystal's relaxation moved far from the starting structure.", "Through its 3 Te and 1 I, Ga1 shares edges with 2 Ga, and corners with 2 Ga (Ga–Te–Ga 100°). Through its 3 Te and 1 Cl, Ga2 shares edges with 2 Ga, and corners with 2 Ga (Ga–Te–Ga 101°).", "The strongest bonds, judged by their lengths, form chains, and the shortest contact between those is I–Cl at 3.49 Å.", "The formation energy is relative to α-Ga, trigonal Te, solid I₂ and Cl₂ molecules.", "No moments survive from a start with parallel spins.", "The band gap is indirect, from Γ to the zone-boundary point k = (0, 0, 0.5). The least direct gap lies at the zone-boundary point k = (0, 0, 0.5). Here k is in the reciprocal axes of the conventional cell.", "At its size, the gap in r²SCAN+rVV10 is typically 20 to 40% too narrow, by our tests, and can be under half the real one."]}, "run_times": {"relaxation_and_ground_state": ["The learned potential PET-MAD, first guess at the structure, which DFT may not use (6 atoms): 12 s on 4 vCPUs (Intel Xeon).", "r²SCAN+rVV10 single point, 3 runs (6 atoms): from 13 s (36 k-points) to 16 s (48 k-points, spin-polarised) on 4 vCPUs, summing to 43 s.", "r²SCAN+rVV10 relaxation, 4 runs (6 atoms): from 19 s (48 k-points, 2 steps) to 57 s (48 k-points, 10 steps) on 4 vCPUs, summing to 2.1 min.", "r²SCAN+rVV10 relaxation (6 atoms, 200 k-points, 5 steps): 18 s on 16 vCPUs (Intel Xeon).", "r²SCAN+rVV10 single point with band energies, 3 runs (6 atoms, 48 k-points): from 19 s (bands at 22 k-points) to 36 s (bands at 94 k-points) on 4 vCPUs (Intel Xeon), summing to 74 s.", "r²SCAN+rVV10+SOC single point with band energies, 2 runs (6 atoms, 36 k-points): 9 s (bands at 10 k-points) and 17 s (with a search for the band edges over many further k-points) on 16 vCPUs (Intel Xeon).", "Together these used 29 vCPU-minutes."]}}